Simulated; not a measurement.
{"film": "amorphous Nb₂O₅", "guest": "Pt", "charge": "+2", "method": "Plane-wave PAW DFT in our DFT code, at Γ, in fixed periodic cells with one added atom of the guest. Many starts were proposed by a learned potential, and r²SCAN found every structure here, with a cutoff of 330 eV, coarse grids and a held total spin. Energies are single points at those structures, with a free spin and the program's search for lower electronic states, in r²SCAN, r²SCAN+rVV10 and PBEsol at 570 eV, and in HSE06 and DD-PBE0 at 510 eV. (The cutoffs are smooth, and the program's warnings quote their upper ends, 10% higher.) Another method may prefer another site, spin or path than r²SCAN's. DD-PBE0 is PBE0 with 1/ε∞ of exact exchange, here 0.21. A full shell with a wide gap was tested for a magnetic state only in r²SCAN. There is no spin–orbit coupling, and no thermal or zero-point term. A cell's highest filled and lowest empty Kohn–Sham levels are given where they lie at the guest, shifted for its images, which can put them outside the gap.", "cells": "The film is modelled by 6 periodic cells, with no surface, which were chosen from 8 for a low energy and a wide gap. First the learned potential PET-MAD-S 1.6 quenched them from the melt at a median rate of about 60 K/ps, with springs to keep hot anions from pairing. r²SCAN, in an earlier build of our DFT code, then aged each by keeping whichever of over 100 local disturbances lowered it, and r²SCAN+rVV10 relaxed it to zero stress. This record uses 2 of them.", "check_against_measurements": "This film and charge haven't been checked. In the method's main check, which it missed, singly charged ions' barriers in SiO₂ and As₂Se₃ were about a quarter too low. Six looser comparisons were from 56% too low to 31% too high, and four disputed or doubtful measurements were missed by factors of 2 to 9.", "known_errors": "Cells' barriers scatter by a median 21% of their mean. A missed chain leaves a barrier too high, and a missed site too low. Searched twice as hard from another seed, 11 barriers under 2.8 eV moved by a mean of 7% (37% at worst). Higher ones are usually too high: 11 moved by a mean of 12% (39% at worst), mostly downwards. The RPA, at r²SCAN's structures, differed from 113 full shells' barriers by a mean of 4%, and VASP's r²SCAN from 14 barriers by 1%. In cells four times as large, 9 barriers at charge +1 moved by a mean of 1.4%, and 3 other saddles weren't found again. Real films have rarer and deeper traps, and other defects, than a few small cells do.", "film_alone": {"atoms_in_a_cell": {"Nb": 30, "O": 75}, "density_g_per_cm3": 4.68, "r²SCAN_permittivity_at_Γ_as_a_median_of_three_cells": {"static": 28.26, "optical": 4.8}, "gap_at_Γ_eV": {"r²SCAN": 3.12, "r²SCAN+rVV10": 3.12, "PBEsol": 2.72, "HSE06": 4.12, "DD-PBE0": 4.53}}, "definitions": "A cell's barrier is the highest top on the lowest chain of hops found that takes the guest from its lowest site to a site at least 10 Å away, and counts from the lowest site. The search, in r²SCAN, pulled the guest from the low sites in many directions, ran elastic bands between some of them, converged the saddles that mattered, and relaxed to both sides of each. The other methods were run only at the first site and r²SCAN's one or two highest tops, so they can miss their own highest. It's that atom's own barrier, with no field and no other defect. The charge is the whole cell's, and the barrier has no correction for its images. The film's strain energy is that of its atoms as they stand, with the guest taken away, over the untouched film. Its lasting change compares the last site with the first, each emptied and relaxed. Two of the film's atoms count as bonded up to 0.33 Å over their covalent radii's sum, unless both are Si, Ge, B or P and they share two or more N, O or C neighbours. A bond is listed as broken or made only if their distance also changes by over 0.5 Å, and a metal's contacts with metals, Si or Ge aren't listed.", "this_charge's_mean_energy_over_the_stablest_at_mid-gap_eV": {"r²SCAN": 0.0, "HSE06": 0.0}, "mean_barrier_eV": {"r²SCAN": 2.71, "r²SCAN+rVV10": 2.74, "PBEsol": 2.57, "HSE06": 2.57, "DD-PBE0": 2.59}, "methods_spread_percent_of_r²SCAN's": 6, "methods_agree_on_the_cells'_order": true, "rates": {"about": "log₁₀ of the rate a second of such a move, from each method's mean barrier, with an assumed prefactor of 10¹³ a second, no field, and the film and the charge unchanged. An error of 0.2 eV is 1.5 powers of ten at 400 °C.", "100 °C": {"r²SCAN": -23.6, "r²SCAN+rVV10": -24.0, "PBEsol": -21.7, "HSE06": -21.7, "DD-PBE0": -22.0, "r²SCAN's_slowest_and_fastest_cells": [-24.8, -22.5]}, "400 °C": {"r²SCAN": -7.3, "r²SCAN+rVV10": -7.5, "PBEsol": -6.2, "HSE06": -6.2, "DD-PBE0": -6.4, "r²SCAN's_slowest_and_fastest_cells": [-8.0, -6.7]}}, "by_cell": {"cell 1": {"search": "9 paths that a learned potential proposed, 197 pulls and 8 bands met 190 sites and 33 converged saddles, in 8,442 force calls, of which the last 3,582 gained little or nothing.", "barrier_eV": {"r²SCAN": 2.63, "r²SCAN+rVV10": 2.65, "PBEsol": 2.2, "HSE06": 2.49, "DD-PBE0": 2.51}, "r²SCAN": {"lowest_site": {"film's_bonds_changed": {"broken": {"Nb–O": 2}}, "neighbours_Å": "O 1.99, O 2.03, O 2.04, O 2.11", "guest's_Bader_charge_e": 1.01, "cell's_moment_μB": 0, "highest_filled_level": {"over_the_film's_valence_edge_eV": 0.98, "share_on_the_guest": 0.6}, "film's_strain_energy_eV": 2.74, "atoms_within_3.6_Å_of_the_guest_xyz": "O 0.67 1.70 -0.79; O 0.93 -0.79 -1.62; O -0.62 0.64 1.83; O -1.22 -1.52 0.81; O 1.91 -1.57 1.98; Nb -2.27 -0.57 2.20; O -3.05 0.87 0.75; O -0.95 -2.74 -1.68; O 2.54 1.75 1.32; O 2.96 -1.64 -0.08; Nb 3.19 -0.18 1.34; Nb -0.13 2.49 -2.43; O -1.16 3.10 1.23; O 0.57 -3.52 0.47"}, "highest_top": {"distance_from_the_lowest_site_Å": 4.2, "film's_bonds_changed_since_then": {"made": {"Nb–O": 2}}, "neighbours_Å": "O 1.97, O 2.00, O 2.20, O 2.29, O 2.60", "guest's_Bader_charge_e": 0.96, "cell's_moment_μB": 0, "highest_filled_level": {"over_the_film's_valence_edge_eV": 0.5, "share_on_the_guest": 0.5}, "lowest_empty_level": {"over_the_film's_valence_edge_eV": 2.28, "share_on_the_guest": 0.43}, "film's_strain_energy_eV": 2.75, "atoms_within_3.6_Å_of_the_guest_xyz": "O -0.71 -1.82 -0.22; O 0.38 0.12 -1.95; O 0.01 2.19 -0.06; O 0.09 -1.22 1.93; O -1.75 0.53 1.84; Nb -2.06 -1.31 1.17; Nb 0.51 2.07 -1.93; O 2.69 -0.88 -1.57; O 2.62 -1.69 1.22; O -0.36 -2.29 -2.66; Nb 1.38 -1.30 -3.01; O -3.52 -0.47 0.37"}, "hops": [{"top_eV": 2.55, "neighbours_at_the_top_Å": "O 1.93, O 2.08, O 2.17, O 2.30", "next_site_eV": 1.01, "neighbours_there_Å": "O 1.98, O 2.00, O 2.01, O 2.04, Nb 2.62", "guest_moves_Å": 2.4, "film's_largest_move_Å": 0.7, "lesser_sites_passed": 1}, {"top_eV": 2.49, "neighbours_at_the_top_Å": "O 2.00, O 2.00, O 2.03, O 2.30, O 2.33", "next_site_eV": 0.6, "neighbours_there_Å": "O 1.96, O 2.00, O 2.02, O 2.09", "guest_moves_Å": 4.9, "film's_largest_move_Å": 0.8, "lesser_sites_passed": 12}, {"top_eV": 2.29, "neighbours_at_the_top_Å": "O 1.94, O 1.98, O 2.16, O 2.36", "next_site_eV": 0.47, "neighbours_there_Å": "O 1.98, O 2.00, O 2.03, O 2.08", "guest_moves_Å": 2.0, "film's_largest_move_Å": 0.8, "lesser_sites_passed": 3}, {"top_eV": 2.63, "neighbours_at_the_top_Å": "O 1.97, O 2.00, O 2.20, O 2.29, O 2.60", "next_site_eV": 0.72, "neighbours_there_Å": "O 1.97, O 2.02, O 2.02, O 2.02", "guest_moves_Å": 2.5, "film's_largest_move_Å": 0.8, "lesser_sites_passed": 1}, {"top_eV": 2.43, "neighbours_at_the_top_Å": "O 1.99, O 2.02, O 2.06, O 2.23, O 2.41", "next_site_eV": 0.54, "neighbours_there_Å": "O 1.99, O 2.00, O 2.03, O 2.03", "guest_moves_Å": 5.0, "film's_largest_move_Å": 0.4, "lesser_sites_passed": 8}, {"top_eV": 2.58, "neighbours_at_the_top_Å": "O 2.01, O 2.03, O 2.06, O 2.35, O 2.41", "next_site_eV": 1.58, "neighbours_there_Å": "O 1.98, O 2.02, O 2.02, O 2.03", "guest_moves_Å": 2.9, "film's_largest_move_Å": 1.0, "lesser_sites_passed": 3}], "film's_bonds_changed_at_the_end": {"made": {"Nb–O": 2}}, "lasting_change_in_the_film_eV": 0.0}}, "cell 2": {"search": "6 paths that a learned potential proposed, 175 pulls and 8 bands met 196 sites and 44 converged saddles, in 9,633 force calls, of which the last 4,867 gained little or nothing.", "barrier_eV": {"r²SCAN": 2.8, "r²SCAN+rVV10": 2.83, "PBEsol": 2.95, "HSE06": 2.65, "DD-PBE0": 2.67}, "r²SCAN": {"lowest_site": {"film's_bonds_changed": {"broken": {"Nb–O": 4}, "made": {"Nb–O": 7}}, "neighbours_Å": "O 1.97, O 1.98, O 1.99, O 2.08", "guest's_Bader_charge_e": 1.01, "cell's_moment_μB": 0, "highest_filled_level": {"over_the_film's_valence_edge_eV": 0.39, "share_on_the_guest": 0.46}, "film's_strain_energy_eV": 2.27, "atoms_within_3.6_Å_of_the_guest_xyz": "O -1.93 0.40 0.05; O -0.72 -1.34 -1.28; O 0.19 1.34 1.46; O 2.05 -0.03 -0.39; Nb 1.78 1.69 -1.32; O -0.11 2.38 -1.47; Nb -2.04 0.70 -1.97; O 1.14 -2.50 2.00; O -0.76 0.43 -3.40; Nb -0.66 1.68 3.03"}, "highest_top": {"distance_from_the_lowest_site_Å": 5.1, "film's_bonds_changed_since_then": {"broken": {"Nb–O": 7}, "made": {"Nb–O": 3}}, "neighbours_Å": "O 1.98, O 1.99, O 2.08, O 2.33, O 2.39", "guest's_Bader_charge_e": 0.86, "cell's_moment_μB": 0, "highest_filled_level": {"over_the_film's_valence_edge_eV": 0.8, "share_on_the_guest": 0.56}, "lowest_empty_level": {"over_the_film's_valence_edge_eV": 2.6, "share_on_the_guest": 0.37}, "film's_strain_energy_eV": 2.34, "atoms_within_3.6_Å_of_the_guest_xyz": "O 1.78 -0.05 0.86; O 0.26 -1.95 0.28; O -1.81 -0.02 -1.04; O -0.65 2.13 0.66; O 1.29 1.47 -1.38; Nb -2.30 1.50 0.13; O -2.05 -1.78 0.80; Nb -1.59 -2.04 -1.25; Nb 1.90 2.14 0.34; Nb 2.24 -1.95 1.02; O 0.10 -2.52 -2.23; O 1.34 2.27 2.19; Nb -0.86 -3.03 1.74"}, "hops": [{"top_eV": 1.54, "neighbours_at_the_top_Å": "O 1.91, O 1.96, O 1.99, O 2.44", "next_site_eV": 0.2, "neighbours_there_Å": "O 1.92, O 1.94, O 1.99, O 2.08", "guest_moves_Å": 1.1, "film's_largest_move_Å": 1.4}, {"top_eV": 2.34, "top_is": "the highest point of a pull or a band, as no saddle converged", "neighbours_at_the_top_Å": "O 1.94, O 2.09, O 2.11, O 2.12, O 2.61", "next_site_eV": 0.3, "neighbours_there_Å": "O 1.96, O 1.98, O 1.99, O 2.03", "guest_moves_Å": 2.8, "film's_largest_move_Å": 2.7, "lesser_sites_passed": 1}, {"top_eV": 2.78, "neighbours_at_the_top_Å": "O 1.91, O 1.93, O 1.96", "next_site_eV": 0.29, "neighbours_there_Å": "O 1.95, O 1.97, O 2.06, O 2.06", "guest_moves_Å": 1.2, "film's_largest_move_Å": 1.5, "lesser_sites_passed": 1}, {"top_eV": 2.8, "neighbours_at_the_top_Å": "O 1.98, O 1.99, O 2.08, O 2.33, O 2.39", "next_site_eV": 1.37, "neighbours_there_Å": "O 1.95, O 1.99, O 2.04, O 2.08", "guest_moves_Å": 4.0, "film's_largest_move_Å": 1.7, "lesser_sites_passed": 5}, {"top_eV": 2.54, "neighbours_at_the_top_Å": "O 1.97, O 1.99, O 2.14, O 2.60, O 2.61", "next_site_eV": 1.33, "neighbours_there_Å": "O 1.96, O 1.99, O 2.02, O 2.12", "guest_moves_Å": 2.1, "film's_largest_move_Å": 1.1, "lesser_sites_passed": 2}, {"top_eV": 2.48, "neighbours_at_the_top_Å": "O 1.92, O 1.95, O 1.96", "next_site_eV": 0.82, "neighbours_there_Å": "O 1.98, O 2.00, O 2.02, O 2.06", "guest_moves_Å": 3.6, "film's_largest_move_Å": 0.5, "lesser_sites_passed": 2}], "film's_bonds_changed_at_the_end": {"broken": {"Nb–O": 7}, "made": {"Nb–O": 4}}, "lasting_change_in_the_film_eV": 0.18}}}, "run_times": ["further relaxations at one charge, in r²SCAN at the searches' cutoff, in our DFT code, 2 runs (106 atoms): 101 to 106 s each on one H100.", "a stretch of the search for hops, in r²SCAN at the searches' cutoff, in our DFT code, 4 runs (106 atoms): 380 to 748 s each on one H100.", "searches for saddles and their ends with a learned potential, and not DFT, 4 runs (106 atoms): 624 to 805 s each on one shared H100.", "saddles from proposed paths, in r²SCAN at the searches' cutoff, in our DFT code, 2 runs (106 atoms): 173 to 181 s each on one H100.", "single points in r²SCAN, with the search for lower states, in our DFT code, 7 runs (105 to 106 atoms): 184 to 956 s each on 8 vCPUs (AMD EPYC 9755).", "single points in r²SCAN, then r²SCAN+rVV10, then PBEsol, with the search for lower states, in our DFT code, 6 runs (106 atoms): 257 to 623 s each on 8 vCPUs (AMD EPYC 9755).", "single points in HSE06, then DD-PBE0, with the search for lower states, in our DFT code, 6 runs (106 atoms): 34 to 41 s each on one H100.", "relaxations of the film with the guest taken out, in r²SCAN at the searches' cutoff, in our DFT code, 2 runs (105 atoms): 281 to 345 s each on 4 vCPUs (AMD EPYC 9755)."]}